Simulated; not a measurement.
{"material": "In on AlGaN₂(10-10)", "family": "contacts to nitride semiconductors", "design": {"semiconductor": "AlGaN2", "face": "(10-10)", "contact": "In"}, "name": "In on AlGaN₂(10-10)", "semiconductor": "AlGaN2", "semiconductor_face": "(10-10)", "contact": "In", "contact_structure": "body-centred tetragonal", "contact_space_group": "I4/mmm", "spin": "none, so any magnetic order is left out", "terminating_element": null, "segregated_element": null, "method": "Periodic cells of alternating semiconductor and contact, each with two interfaces and its own orientation of the contact, which takes the strain. The learned potential PET-MAD chose each cell's endings and arrangement. Our DFT code then relaxed all but the semiconductor's middle in r²SCAN (PAW, 480 eV). A barrier joins r²SCAN's Fermi level to the bulk's HSE06 band edges through the electrostatic potential in that middle, with spin–orbit coupling in the valence edge. It is the named face's, and the interface energy is the mean of that face's and the opposite one's. The interface energy is against the bulk semiconductor and the strained contact, whose strain energy is the learned potential's, at the chemical potentials given, which are in the middle of any range that is left free, and against the pure element for any added atoms. That with no reservoir has each cell at the potentials that favour it least, of those that the two crystals allow with the difference between the two mixed elements held as given. A relaxation has settled once its forces are under 0.12 eV/Å and the next step promises under 0.03 eV, or once they are under 0.35 eV/Å and two steps have gained under 0.03 eV.", "check_against_measurements": {"summary": "This method failed its comparison with measurements on such contacts. Against published electron barriers of 13 contacts on GaN and AlN, it was 1.16 eV off (root mean square), though studies of n-type and p-type layers differ by more than that among themselves. Within one study, the difference between two contacts was 1.00 eV off, which is worse than the 0.42 eV of predicting none. AlGaN₂, BN, most compounds and interface energies are unchecked. That comparison came before the search was made to favour stoichiometric faces, and a rerun of most of its cases was still worse than predicting none. The calculated gaps of GaN and AlN are 3.15 and 5.61 eV, against a measured 3.43 (Liu et al., MRS Proceedings) and 6.02 (Physical Review B 82, 075208, 2010). So these values are this method's, and aren't known to be a real contact's.", "properties": {}}, "notes": ["this face is nonpolar, but the ordered crystal's two sides differ, so the barrier is one side's, and is rough, as the potential's slope in the semiconductor's middle is followed in a straight line to the face", "every interface is clean and at 0 K; the search lets the outer 3 to 4 Å of each crystal mix, which for a reactive metal can take up most or all of the contact, as that may be only 11 Å thick", "the search is short and can miss the lowest arrangement, and the barriers have no image lowering or band bending", "the k-mesh is shifted to leave out the zone's centre, so states at a band's very edge aren't sampled; a negative barrier means that the Fermi level lies in the band, and its size is rough", "VASP supplied the band edges' small steps from the k-mesh to the true extrema, and the spin–orbit shift", "the two mixed elements' chemical potentials differ as the energies of formation of AlN and GaN do, or as nearly as the contact allows", "in choosing the cells, any more or less N than a stoichiometric face has was priced at whichever end of the semiconductor's range of chemical potentials favours it least", "AlGaN₂ is an ordered crystal, which stands for the alloy with equal parts"], "caution": "Some of these results are doubtful; see the notes after them.", "electron_barrier_eV": 1.76, "hole_barrier_eV": 2.42, "hse06_band_gap_eV": 4.18, "interface_energy_J_per_m2": 1.46, "interface_energy_with_no_reservoir_J_per_m2": 1.46, "values_are": "means over the cells", "cells_without_a_result": 0, "barrier_standard_error_eV": 0.14, "barrier_standard_error_is": "from the 0.27 eV by which such a contact's cells usually scatter", "chemical_potentials_against_the_elements_eV": {"Al": -2.6, "Ga": -0.65, "N": -0.65, "In": 0.0}, "cells": [{"contact_face": "(100)", "contact_strains_percent": [1.9, -3.0], "area_angstrom2": 32.1, "formula": "Al18Ga18In16N36", "electron_barrier_eV": 1.63, "hole_barrier_eV": 2.55, "interface_energy_J_per_m2": 1.49, "rough_electron_barrier_at_the_opposite_face_eV": 1.35, "k_mesh": [6, 6, 1], "largest_force_eV_per_angstrom": 0.076, "relaxation_settled": true, "thickest_mixed_layer_angstrom": 0.0, "contact_atoms": 16, "contact_atoms_over_3.6_angstrom_from_the_semiconductors": 8, "structure_from_the_learned_potential": {"lattice_angstrom": [[3.145, 5.098, 0.0], [-3.145, 5.098, 0.0], [-0.002, 5.096, 37.837]], "species": ["In", "In", "In", "In", "In", "In", "N", "N", "Al", "Al", "N", "N", "Ga", "Ga", "N", "N", "Al", "Al", "N", "N", "Ga", "Ga", "Al", "N", "Al", "N", "Ga", "N", "Ga", "N", "Al", "N", "Al", "N", "Ga", "N", "Ga", "N", "Al", "N", "Al", "N", "Ga", "N", "Ga", "N", "Al", "N", "Al", "N", "Ga", "N", "Ga", "N", "Al", "N", "Al", "N", "Ga", "N", "Ga", "N", "Al", "Al", "N", "N", "N", "N", "Ga", "Ga", "Al", "Al", "N", "N", "N", "N", "Ga", "Ga", "In", "In", "In", "In", "In", "In", "In", "In", "In", "In"], "cartesian_positions_angstrom": [[0.004, 8.017, -17.825], [0.004, 2.92, -17.826], [-1.576, 5.416, -14.068], [1.57, 5.416, -14.068], [-0.002, 7.94, -13.545], [-0.002, 2.843, -13.545], [-0.001, 8.304, -11.344], [-0.001, 3.206, -11.344], [0.001, 10.15, -11.244], [0.001, 5.052, -11.244], [1.573, 5.689, -10.437], [-1.572, 5.689, -10.437], [-1.573, 7.645, -10.464], [1.572, 7.645, -10.464], [1.572, 3.205, -8.645], [-1.573, 3.205, -8.645], [-1.572, 5.092, -8.586], [1.573, 5.092, -8.586], [0.0, 5.677, -7.721], [0.0, 0.58, -7.721], [-0.0, 7.644, -7.718], [-0.0, 2.546, -7.718], [0.001, 5.104, -5.886], [-0.0, 3.211, -5.914], [0.001, 0.006, -5.886], [-0.0, 8.309, -5.914], [-1.573, 2.55, -4.994], [1.573, 5.681, -4.994], [1.573, 2.55, -4.994], [-1.573, 5.681, -4.994], [1.573, 5.109, -3.178], [1.573, 3.217, -3.178], [-1.573, 5.109, -3.178], [-1.573, 3.217, -3.178], [0.0, 2.55, -2.27], [0.0, 0.584, -2.27], [0.0, 7.647, -2.27], [0.0, 5.681, -2.27], [0.0, 0.012, -0.454], [0.0, 8.314, -0.454], [0.0, 5.109, -0.454], [0.0, 3.217, -0.454], [1.573, 2.55, 0.454], [-1.573, 5.681, 0.454], [-1.573, 2.55, 0.454], [1.573, 5.681, 0.454], [-1.573, 5.109, 2.27], [-1.573, 3.217, 2.27], [1.573, 5.109, 2.27], [1.573, 3.217, 2.27], [0.0, 7.647, 3.178], [0.0, 5.681, 3.178], [0.0, 2.55, 3.178], [0.0, 0.584, 3.178], [0.0, 5.109, 4.994], [0.0, 3.217, 4.994], [0.0, 0.012, 4.994], [0.0, 8.314, 4.994], [-1.572, 2.552, 5.892], [1.572, 5.687, 5.901], [1.573, 2.552, 5.892], [-1.573, 5.686, 5.902], [1.573, 5.111, 7.703], [-1.572, 5.111, 7.703], [-1.572, 3.217, 7.73], [1.574, 3.217, 7.73], [-0.0, 5.682, 8.61], [-0.001, 0.584, 8.61], [0.001, 7.64, 8.612], [0.001, 2.542, 8.612], [-0.0, 5.116, 10.416], [0.0, 10.214, 10.416], [0.003, 3.228, 10.475], [0.002, 8.325, 10.475], [-1.574, 5.71, 11.252], [1.571, 5.71, 11.252], [1.575, 7.625, 11.328], [-1.57, 7.625, 11.328], [-1.584, 5.304, 13.45], [1.561, 5.304, 13.45], [-0.026, 7.877, 14.085], [-0.026, 2.779, 14.085], [-1.572, 5.474, 17.868], [1.573, 5.474, 17.868], [0.001, 8.023, 16.947], [0.001, 2.925, 16.947], [-1.571, 5.465, 20.911], [1.575, 5.465, 20.91]]}, "structure_relaxed_in_r2scan": {"lattice_angstrom": [[3.145, 5.098, 0.0], [-3.145, 5.098, 0.0], [-0.005, 5.044, 37.752]], "species": ["In", "In", "In", "In", "In", "In", "N", "N", "Al", "Al", "N", "N", "Ga", "Ga", "N", "N", "Al", "Al", "N", "N", "Ga", "Ga", "Al", "N", "Al", "N", "Ga", "N", "Ga", "N", "Al", "N", "Al", "N", "Ga", "N", "Ga", "N", "Al", "N", "Al", "N", "Ga", "N", "Ga", "N", "Al", "N", "Al", "N", "Ga", "N", "Ga", "N", "Al", "N", "Al", "N", "Ga", "N", "Ga", "N", "Al", "Al", "N", "N", "N", "N", "Ga", "Ga", "Al", "Al", "N", "N", "N", "N", "Ga", "Ga", "In", "In", "In", "In", "In", "In", "In", "In", "In", "In"], "cartesian_positions_angstrom": [[-0.001, 8.056, -17.645], [-0.001, 2.958, -17.645], [-1.577, 5.423, -14.124], [1.568, 5.423, -14.124], [-0.002, 7.956, -13.574], [-0.002, 2.858, -13.574], [-0.0, 8.317, -11.335], [-0.0, 3.22, -11.335], [0.0, 10.168, -11.286], [0.0, 5.07, -11.287], [1.573, 5.694, -10.43], [-1.572, 5.694, -10.43], [-1.573, 7.656, -10.473], [1.572, 7.656, -10.473], [1.573, 3.21, -8.629], [-1.573, 3.21, -8.629], [-1.573, 5.1, -8.606], [1.573, 5.1, -8.606], [0.0, 5.681, -7.712], [0.0, 0.584, -7.712], [-0.0, 7.647, -7.725], [-0.0, 2.549, -7.725], [0.0, 5.105, -5.897], [-0.0, 3.21, -5.903], [0.0, 0.007, -5.897], [-0.0, 8.308, -5.903], [-1.573, 2.55, -4.994], [1.573, 5.681, -4.994], [1.573, 2.55, -4.994], [-1.573, 5.681, -4.994], [1.573, 5.109, -3.178], [1.573, 3.217, -3.178], [-1.573, 5.109, -3.178], [-1.573, 3.217, -3.178], [0.0, 2.55, -2.27], [0.0, 0.584, -2.27], [0.0, 7.647, -2.27], [0.0, 5.681, -2.27], [0.0, 0.012, -0.454], [0.0, 8.314, -0.454], [0.0, 5.109, -0.454], [0.0, 3.217, -0.454], [1.573, 2.55, 0.454], [-1.573, 5.681, 0.454], [-1.573, 2.55, 0.454], [1.573, 5.681, 0.454], [-1.573, 5.109, 2.27], [-1.573, 3.217, 2.27], [1.573, 5.109, 2.27], [1.573, 3.217, 2.27], [0.0, 7.647, 3.178], [0.0, 5.681, 3.178], [0.0, 2.55, 3.178], [0.0, 0.584, 3.178], [0.0, 5.109, 4.994], [0.0, 3.217, 4.994], [0.0, 0.012, 4.994], [0.0, 8.314, 4.994], [-1.573, 2.551, 5.906], [1.573, 5.687, 5.891], [1.573, 2.551, 5.906], [-1.573, 5.687, 5.891], [1.573, 5.116, 7.709], [-1.572, 5.116, 7.709], [-1.572, 3.219, 7.725], [1.574, 3.219, 7.725], [0.0, 5.692, 8.595], [0.0, 0.595, 8.595], [0.001, 7.648, 8.634], [0.001, 2.55, 8.634], [-0.0, 5.128, 10.422], [-0.0, 10.225, 10.422], [0.003, 3.238, 10.466], [0.003, 8.335, 10.466], [-1.573, 5.722, 11.238], [1.572, 5.722, 11.237], [1.576, 7.641, 11.367], [-1.569, 7.641, 11.367], [-1.585, 5.284, 13.455], [1.56, 5.284, 13.455], [-0.025, 7.845, 14.174], [-0.025, 2.748, 14.174], [-1.581, 5.465, 17.726], [1.564, 5.465, 17.726], [-0.007, 8.018, 17.041], [-0.007, 2.921, 17.041], [-1.579, 5.456, 20.765], [1.566, 5.456, 20.765]]}}, {"contact_face": "(112)", "contact_strains_percent": [7.0, -3.7], "area_angstrom2": 48.1, "formula": "Al27Ga27In22N54", "electron_barrier_eV": 1.77, "hole_barrier_eV": 2.41, "interface_energy_J_per_m2": 1.46, "rough_electron_barrier_at_the_opposite_face_eV": 1.39, "k_mesh": [4, 4, 1], "largest_force_eV_per_angstrom": 0.059, "relaxation_settled": true, "thickest_mixed_layer_angstrom": 0.0, "contact_atoms": 22, "contact_atoms_over_3.6_angstrom_from_the_semiconductors": 12, "structure_from_the_learned_potential": {"lattice_angstrom": [[3.145, 5.098, 0.0], [-6.291, 5.098, 0.0], [-1.158, 0.188, 37.254]], "species": ["In", "In", "In", "In", "In", "N", "N", "N", "Al", "Al", "Al", "N", "Ga", "Ga", "N", "Ga", "N", "N", "Al", "N", "N", "Al", "Al", "N", "N", "N", "Ga", "Ga", "Ga", "Al", "N", "Al", "N", "Al", "N", "Ga", "N", "Ga", "N", "Ga", "N", "Al", "N", "Al", "N", "Al", "N", "Ga", "N", "Ga", "N", "Ga", "N", "Al", "N", "Al", "N", "Al", "N", "Ga", "N", "Ga", "N", "Ga", "N", "Al", "N", "Al", "N", "Al", "N", "Ga", "N", "Ga", "N", "Ga", "N", "Al", "N", "Al", "N", "Al", "N", "Ga", "N", "Ga", "N", "Ga", "N", "Al", "Al", "Al", "N", "N", "N", "N", "N", "N", "Ga", "Ga", "Ga", "Al", "Al", "Al", "N", "N", "N", "N", "N", "N", "Ga", "Ga", "Ga", "In", "In", "In", "In", "In", "In", "In", "In", "In", "In", "In", "In", "In", "In", "In", "In", "In"], "cartesian_positions_angstrom": [[1.475, 5.326, -13.955], [-4.731, 5.292, -14.027], [-2.998, 7.526, -13.438], [-3.25, 2.664, -13.51], [-0.006, 2.8, -13.53], [-3.149, 8.296, -11.341], [-3.137, 3.214, -11.337], [-0.008, 3.208, -11.341], [0.035, 5.051, -11.245], [-3.17, 5.059, -11.26], [-3.151, 10.138, -11.24], [-1.564, 5.683, -10.484], [-1.567, 7.643, -10.456], [-4.724, 7.64, -10.457], [1.582, 5.686, -10.413], [-1.572, 2.548, -10.456], [-4.731, 5.684, -10.428], [-1.573, 8.299, -8.642], [-1.571, 5.092, -8.606], [1.573, 3.201, -8.639], [-1.572, 3.205, -8.641], [1.577, 5.088, -8.576], [-4.718, 5.089, -8.584], [-0.003, 5.676, -7.725], [-3.141, 5.675, -7.728], [0.002, 0.577, -7.713], [0.0, 7.643, -7.715], [-3.144, 7.64, -7.715], [0.0, 2.544, -7.713], [-3.144, 5.104, -5.888], [-3.146, 3.211, -5.911], [0.001, 0.006, -5.882], [-3.147, 8.309, -5.912], [-0.001, 5.104, -5.886], [0.0, 3.212, -5.912], [-1.573, 7.647, -4.994], [-1.573, 5.681, -4.994], [1.573, 2.55, -4.994], [-4.718, 5.681, -4.994], [-1.573, 2.55, -4.994], [1.573, 5.681, -4.994], [-1.573, 5.109, -3.178], [-1.573, 3.217, -3.178], [-4.718, 5.109, -3.178], [-1.573, 8.314, -3.178], [1.573, 5.109, -3.178], [1.573, 3.217, -3.178], [-3.145, 2.55, -2.27], [0.0, 5.681, -2.27], [-3.145, 7.647, -2.27], [-3.145, 5.681, -2.27], [0.0, 2.55, -2.27], [0.0, 0.584, -2.27], [0.0, 5.109, -0.454], [0.0, 3.217, -0.454], [-3.145, 5.109, -0.454], [-3.145, 3.217, -0.454], [0.0, 0.012, -0.454], [-3.145, 8.314, -0.454], [-1.573, 2.55, 0.454], [1.573, 5.681, 0.454], [-1.573, 7.647, 0.454], [-1.573, 5.681, 0.454], [1.573, 2.55, 0.454], [-4.718, 5.681, 0.454], [1.573, 5.109, 2.27], [1.573, 3.217, 2.27], [-1.573, 5.109, 2.27], [-1.573, 3.217, 2.27], [-4.718, 5.109, 2.27], [-1.573, 8.314, 2.27], [0.0, 2.55, 3.178], [0.0, 0.584, 3.178], [-3.145, 2.55, 3.178], [0.0, 5.681, 3.178], [-3.145, 7.647, 3.178], [-3.145, 5.681, 3.178], [0.0, 0.012, 4.994], [-3.145, 8.314, 4.994], [0.0, 5.109, 4.994], [0.0, 3.217, 4.994], [-3.145, 5.109, 4.994], [-3.145, 3.217, 4.994], [1.57, 2.551, 5.895], [-4.718, 5.685, 5.902], [-1.572, 2.552, 5.897], [1.572, 5.686, 5.903], [-1.571, 7.647, 5.891], [-1.573, 5.684, 5.902], [-1.571, 5.109, 7.704], [-4.717, 5.111, 7.702], [1.576, 5.113, 7.704], [-1.57, 8.314, 7.725], [-1.573, 3.215, 7.739], [1.566, 3.218, 7.732], [0.004, 0.591, 8.609], [-3.145, 5.68, 8.607], [0.002, 5.678, 8.608], [-0.002, 7.641, 8.622], [-3.146, 7.639, 8.599], [-0.002, 2.546, 8.631], [-3.144, 10.215, 10.41], [-3.137, 5.123, 10.414], [0.002, 5.113, 10.41], [-3.143, 3.234, 10.483], [-3.154, 8.327, 10.434], [-0.012, 3.218, 10.516], [-4.717, 5.7, 11.262], [1.578, 5.694, 11.253], [-1.562, 5.74, 11.235], [-1.593, 7.657, 11.318], [-1.592, 2.515, 11.381], [-4.7, 7.621, 11.339], [-4.61, 5.026, 13.403], [1.412, 4.949, 13.362], [-1.47, 5.331, 13.422], [-2.357, 2.706, 14.179], [-3.24, 7.731, 13.975], [-1.656, 3.752, 16.914], [-6.278, 6.27, 15.683], [-1.145, 6.837, 16.352], [1.024, 5.28, 17.856], [-3.951, 8.002, 16.806], [-4.365, 4.857, 17.615], [-0.874, 2.611, 19.508], [-5.748, 2.285, 19.41], [-0.258, 6.052, 20.471], [1.626, 3.677, 21.018], [-5.283, 5.518, 20.361], [-2.787, 4.089, 21.333]]}, "structure_relaxed_in_r2scan": {"lattice_angstrom": [[3.145, 5.098, 0.0], [-6.291, 5.098, 0.0], [-1.234, -0.095, 36.885]], "species": ["In", "In", "In", "In", "In", "N", "N", "N", "Al", "Al", "Al", "N", "Ga", "Ga", "N", "Ga", "N", "N", "Al", "N", "N", "Al", "Al", "N", "N", "N", "Ga", "Ga", "Ga", "Al", "N", "Al", "N", "Al", "N", "Ga", "N", "Ga", "N", "Ga", "N", "Al", "N", "Al", "N", "Al", "N", "Ga", "N", "Ga", "N", "Ga", "N", "Al", "N", "Al", "N", "Al", "N", "Ga", "N", "Ga", "N", "Ga", "N", "Al", "N", "Al", "N", "Al", "N", "Ga", "N", "Ga", "N", "Ga", "N", "Al", "N", "Al", "N", "Al", "N", "Ga", "N", "Ga", "N", "Ga", "N", "Al", "Al", "Al", "N", "N", "N", "N", "N", "N", "Ga", "Ga", "Ga", "Al", "Al", "Al", "N", "N", "N", "N", "N", "N", "Ga", "Ga", "Ga", "In", "In", "In", "In", "In", "In", "In", "In", "In", "In", "In", "In", "In", "In", "In", "In", "In"], "cartesian_positions_angstrom": [[1.192, 5.51, -13.948], [-5.167, 5.319, -14.072], [-2.974, 7.187, -13.369], [-3.342, 2.892, -13.56], [-0.0, 2.886, -13.595], [-3.151, 8.286, -11.343], [-3.136, 3.266, -11.336], [-0.002, 3.219, -11.359], [0.052, 5.075, -11.286], [-3.144, 5.108, -11.256], [-3.133, 10.138, -11.284], [-1.534, 5.702, -10.451], [-1.557, 7.672, -10.459], [-4.728, 7.65, -10.464], [1.604, 5.693, -10.416], [-1.567, 2.562, -10.482], [-4.726, 5.689, -10.409], [-1.568, 8.307, -8.621], [-1.559, 5.103, -8.614], [1.573, 3.211, -8.628], [-1.568, 3.211, -8.638], [1.584, 5.103, -8.596], [-4.717, 5.101, -8.592], [0.007, 5.684, -7.714], [-3.135, 5.681, -7.719], [0.005, 0.585, -7.702], [0.008, 7.649, -7.721], [-3.144, 7.646, -7.722], [0.001, 2.551, -7.72], [-3.143, 5.106, -5.896], [-3.144, 3.212, -5.904], [0.0, 0.007, -5.89], [-3.146, 8.307, -5.904], [0.0, 5.106, -5.895], [-0.0, 3.212, -5.903], [-1.573, 7.647, -4.994], [-1.573, 5.681, -4.994], [1.573, 2.55, -4.994], [-4.718, 5.681, -4.994], [-1.573, 2.55, -4.994], [1.573, 5.681, -4.994], [-1.573, 5.109, -3.178], [-1.573, 3.217, -3.178], [-4.718, 5.109, -3.178], [-1.573, 8.314, -3.178], [1.573, 5.109, -3.178], [1.573, 3.217, -3.178], [-3.145, 2.55, -2.27], [0.0, 5.681, -2.27], [-3.145, 7.647, -2.27], [-3.145, 5.681, -2.27], [0.0, 2.55, -2.27], [0.0, 0.584, -2.27], [0.0, 5.109, -0.454], [0.0, 3.217, -0.454], [-3.145, 5.109, -0.454], [-3.145, 3.217, -0.454], [0.0, 0.012, -0.454], [-3.145, 8.314, -0.454], [-1.573, 2.55, 0.454], [1.573, 5.681, 0.454], [-1.573, 7.647, 0.454], [-1.573, 5.681, 0.454], [1.573, 2.55, 0.454], [-4.718, 5.681, 0.454], [1.573, 5.109, 2.27], [1.573, 3.217, 2.27], [-1.573, 5.109, 2.27], [-1.573, 3.217, 2.27], [-4.718, 5.109, 2.27], [-1.573, 8.314, 2.27], [0.0, 2.55, 3.178], [0.0, 0.584, 3.178], [-3.145, 2.55, 3.178], [0.0, 5.681, 3.178], [-3.145, 7.647, 3.178], [-3.145, 5.681, 3.178], [0.0, 0.012, 4.994], [-3.145, 8.314, 4.994], [0.0, 5.109, 4.994], [0.0, 3.217, 4.994], [-3.145, 5.109, 4.994], [-3.145, 3.217, 4.994], [1.57, 2.553, 5.906], [-4.718, 5.689, 5.89], [-1.57, 2.553, 5.908], [1.574, 5.688, 5.892], [-1.571, 7.649, 5.902], [-1.572, 5.687, 5.89], [-1.568, 5.116, 7.702], [-4.714, 5.118, 7.703], [1.579, 5.119, 7.706], [-1.564, 8.318, 7.722], [-1.564, 3.22, 7.734], [1.568, 3.223, 7.728], [0.009, 0.601, 8.595], [-3.141, 5.696, 8.586], [0.005, 5.689, 8.59], [0.008, 7.649, 8.635], [-3.144, 7.652, 8.615], [0.004, 2.555, 8.658], [-3.137, 10.23, 10.412], [-3.129, 5.143, 10.405], [0.008, 5.123, 10.406], [-3.125, 3.252, 10.462], [-3.151, 8.341, 10.432], [-0.001, 3.224, 10.521], [-4.705, 5.711, 11.26], [1.582, 5.707, 11.23], [-1.553, 5.767, 11.212], [-1.574, 7.683, 11.321], [-1.588, 2.531, 11.426], [-4.689, 7.637, 11.396], [-4.522, 4.841, 13.34], [1.358, 4.934, 13.325], [-1.536, 5.392, 13.426], [-2.225, 2.696, 14.194], [-3.301, 7.714, 14.052], [-1.057, 3.992, 16.695], [-6.206, 6.173, 15.406], [-1.006, 7.034, 16.295], [1.542, 5.481, 17.778], [-4.169, 7.859, 16.817], [-4.268, 4.727, 17.406], [-1.143, 2.889, 19.359], [-6.138, 1.995, 19.462], [-0.324, 6.242, 20.165], [1.18, 3.335, 21.079], [-5.72, 5.244, 20.034], [-2.968, 4.376, 21.289]]}}, {"contact_face": "(110)", "contact_strains_percent": [2.9, 1.9], "area_angstrom2": 48.1, "formula": "Al27Ga27In22N54", "electron_barrier_eV": 1.8, "hole_barrier_eV": 2.38, "interface_energy_J_per_m2": 1.45, "rough_electron_barrier_at_the_opposite_face_eV": 1.42, "k_mesh": [6, 4, 1], "largest_force_eV_per_angstrom": 0.088, "relaxation_settled": true, "thickest_mixed_layer_angstrom": 0.0, "contact_atoms": 22, "contact_atoms_over_3.6_angstrom_from_the_semiconductors": 12, "structure_from_the_learned_potential": {"lattice_angstrom": [[0.0, 5.098, 0.0], [-9.436, 0.0, 0.0], [3.891, 4.968, 37.429]], "species": ["In", "In", "In", "In", "In", "N", "N", "N", "Al", "Al", "Al", "N", "Ga", "Ga", "Ga", "N", "N", "N", "N", "N", "Al", "Al", "Al", "N", "N", "N", "Ga", "Ga", "Ga", "Al", "N", "Al", "N", "Al", "N", "Ga", "N", "Ga", "N", "Ga", "N", "Al", "N", "Al", "N", "Al", "N", "Ga", "N", "Ga", "N", "Ga", "N", "Al", "N", "Al", "N", "Al", "N", "Ga", "N", "Ga", "N", "Ga", "N", "Al", "N", "Al", "N", "Al", "N", "Ga", "N", "Ga", "N", "Ga", "N", "Al", "N", "Al", "N", "Al", "N", "Ga", "N", "Ga", "N", "Ga", "N", "Al", "Al", "Al", "N", "N", "N", "N", "N", "N", "Ga", "Ga", "Ga", "Al", "Al", "Al", "N", "N", "N", "N", "N", "N", "Ga", "Ga", "Ga", "In", "In", "In", "In", "In", "In", "In", "In", "In", "In", "In", "In", "In", "In", "In", "In", "In"], "cartesian_positions_angstrom": [[-1.746, 0.282, -13.952], [-7.668, 0.26, -14.022], [-9.443, 2.758, -13.541], [-3.218, 2.775, -13.503], [-6.221, 2.745, -13.503], [-9.436, 3.204, -11.362], [-3.156, 3.208, -11.314], [-6.28, 3.209, -11.319], [-3.114, 5.052, -11.25], [-6.317, 5.052, -11.251], [-9.442, 5.05, -11.244], [-4.718, 0.584, -10.484], [-1.572, 2.545, -10.462], [-7.866, 2.547, -10.465], [-4.718, 2.541, -10.445], [-1.561, 0.591, -10.417], [-7.877, 0.591, -10.431], [-4.719, 3.204, -8.634], [-1.57, 3.205, -8.642], [-7.868, 3.204, -8.644], [-4.718, 5.091, -8.605], [-1.569, 5.091, -8.579], [-7.868, 5.091, -8.584], [-6.29, 0.578, -7.729], [-3.15, 0.578, -7.727], [-9.436, 0.579, -7.712], [-3.144, 2.545, -7.716], [-6.294, 2.546, -7.716], [-9.436, 2.544, -7.713], [-6.289, 0.007, -5.889], [-6.292, 3.211, -5.914], [-3.147, 0.007, -5.888], [-3.145, 3.211, -5.913], [-9.435, 0.005, -5.882], [-9.436, 3.211, -5.91], [-7.864, 2.55, -4.994], [-7.864, 0.584, -4.994], [-4.718, 2.55, -4.994], [-4.718, 0.584, -4.994], [-1.573, 2.55, -4.994], [-1.573, 0.584, -4.994], [-4.718, 0.012, -3.178], [-4.718, 3.217, -3.178], [-1.573, 0.012, -3.178], [-1.573, 3.217, -3.178], [-7.864, 0.012, -3.178], [-7.864, 3.217, -3.178], [-6.291, 2.55, -2.27], [-6.291, 0.584, -2.27], [-3.145, 2.55, -2.27], [-3.145, 0.584, -2.27], [-9.436, 2.55, -2.27], [-9.436, 0.584, -2.27], [-3.145, 0.012, -0.454], [-3.145, 3.217, -0.454], [-9.436, 0.012, -0.454], [-9.436, 3.217, -0.454], [-6.291, 0.012, -0.454], [-6.291, 3.217, -0.454], [-4.718, 2.55, 0.454], [-4.718, 0.584, 0.454], [-1.573, 2.55, 0.454], [-1.573, 0.584, 0.454], [-7.864, 2.55, 0.454], [-7.864, 0.584, 0.454], [-1.573, 0.012, 2.27], [-1.573, 3.217, 2.27], [-7.864, 0.012, 2.27], [-7.864, 3.217, 2.27], [-4.718, 0.012, 2.27], [-4.718, 3.217, 2.27], [-3.145, 2.55, 3.178], [-3.145, 0.584, 3.178], [-9.436, 2.55, 3.178], [-9.436, 0.584, 3.178], [-6.291, 2.55, 3.178], [-6.291, 0.584, 3.178], [-9.436, 0.012, 4.994], [-9.436, 3.217, 4.994], [-6.291, 0.012, 4.994], [-6.291, 3.217, 4.994], [-3.145, 0.012, 4.994], [-3.145, 3.217, 4.994], [-1.574, 2.552, 5.897], [-1.572, 0.588, 5.902], [-7.864, 2.55, 5.89], [-7.864, 0.588, 5.899], [-4.716, 2.552, 5.896], [-4.718, 0.588, 5.902], [-7.864, 5.11, 7.699], [-1.571, 5.112, 7.703], [-4.718, 5.112, 7.704], [-7.865, 3.218, 7.722], [-4.712, 3.217, 7.736], [-1.576, 3.218, 7.74], [-6.295, 0.587, 8.606], [0.003, 0.586, 8.609], [-3.145, 0.584, 8.606], [-6.293, 2.545, 8.605], [-9.432, 2.545, 8.612], [-3.144, 2.544, 8.634], [-6.293, 5.116, 10.411], [-9.432, 5.118, 10.415], [-3.145, 5.116, 10.408], [-6.302, 3.229, 10.451], [-9.42, 3.231, 10.466], [-3.143, 3.225, 10.521], [-1.577, 0.62, 11.229], [-4.715, 0.614, 11.228], [-7.864, 0.612, 11.269], [-7.856, 2.531, 11.341], [-1.543, 2.533, 11.34], [-4.747, 2.532, 11.34], [-1.639, 0.169, 13.414], [-4.663, 0.163, 13.414], [-7.861, 0.082, 13.432], [-6.109, 2.736, 13.985], [-0.248, 2.748, 14.075], [-3.118, 5.492, 16.231], [-0.679, 3.426, 16.906], [-8.093, 5.836, 16.414], [-5.708, 3.228, 16.759], [-5.587, 5.693, 18.458], [-3.2, 2.793, 18.513], [-0.828, 5.838, 18.971], [-7.895, 2.852, 18.93], [-7.73, 5.322, 20.664], [-5.421, 2.88, 20.895], [-3.372, 5.252, 20.53], [-0.894, 3.208, 21.15]]}, "structure_relaxed_in_r2scan": {"lattice_angstrom": [[0.0, 5.098, 0.0], [-9.436, 0.0, 0.0], [3.954, 4.799, 37.312]], "species": ["In", "In", "In", "In", "In", "N", "N", "N", "Al", "Al", "Al", "N", "Ga", "Ga", "Ga", "N", "N", "N", "N", "N", "Al", "Al", "Al", "N", "N", "N", "Ga", "Ga", "Ga", "Al", "N", "Al", "N", "Al", "N", "Ga", "N", "Ga", "N", "Ga", "N", "Al", "N", "Al", "N", "Al", "N", "Ga", "N", "Ga", "N", "Ga", "N", "Al", "N", "Al", "N", "Al", "N", "Ga", "N", "Ga", "N", "Ga", "N", "Al", "N", "Al", "N", "Al", "N", "Ga", "N", "Ga", "N", "Ga", "N", "Al", "N", "Al", "N", "Al", "N", "Ga", "N", "Ga", "N", "Ga", "N", "Al", "Al", "Al", "N", "N", "N", "N", "N", "N", "Ga", "Ga", "Ga", "Al", "Al", "Al", "N", "N", "N", "N", "N", "N", "Ga", "Ga", "Ga", "In", "In", "In", "In", "In", "In", "In", "In", "In", "In", "In", "In", "In", "In", "In", "In", "In"], "cartesian_positions_angstrom": [[-1.791, 0.255, -13.967], [-7.618, 0.269, -14.017], [-9.434, 2.748, -13.571], [-3.228, 2.756, -13.526], [-6.216, 2.758, -13.526], [-9.436, 3.22, -11.351], [-3.152, 3.23, -11.301], [-6.283, 3.232, -11.304], [-3.112, 5.076, -11.282], [-6.322, 5.078, -11.288], [-9.439, 5.071, -11.289], [-4.718, 0.598, -10.477], [-1.57, 2.563, -10.467], [-7.866, 2.564, -10.47], [-4.718, 2.563, -10.454], [-1.556, 0.603, -10.412], [-7.88, 0.604, -10.421], [-4.718, 3.212, -8.616], [-1.568, 3.213, -8.622], [-7.867, 3.213, -8.625], [-4.718, 5.103, -8.627], [-1.567, 5.104, -8.598], [-7.868, 5.104, -8.602], [-6.288, 0.587, -7.721], [-3.149, 0.586, -7.72], [-9.435, 0.587, -7.702], [-3.143, 2.553, -7.722], [-6.293, 2.553, -7.723], [-9.435, 2.551, -7.718], [-6.29, 0.008, -5.901], [-6.292, 3.211, -5.902], [-3.147, 0.008, -5.901], [-3.145, 3.211, -5.901], [-9.436, 0.007, -5.893], [-9.436, 3.212, -5.898], [-7.864, 2.55, -4.994], [-7.864, 0.584, -4.994], [-4.718, 2.55, -4.994], [-4.718, 0.584, -4.994], [-1.573, 2.55, -4.994], [-1.573, 0.584, -4.994], [-4.718, 0.012, -3.178], [-4.718, 3.217, -3.178], [-1.573, 0.012, -3.178], [-1.573, 3.217, -3.178], [-7.864, 0.012, -3.178], [-7.864, 3.217, -3.178], [-6.291, 2.55, -2.27], [-6.291, 0.584, -2.27], [-3.145, 2.55, -2.27], [-3.145, 0.584, -2.27], [-9.436, 2.55, -2.27], [-9.436, 0.584, -2.27], [-3.145, 0.012, -0.454], [-3.145, 3.217, -0.454], [-9.436, 0.012, -0.454], [-9.436, 3.217, -0.454], [-6.291, 0.012, -0.454], [-6.291, 3.217, -0.454], [-4.718, 2.55, 0.454], [-4.718, 0.584, 0.454], [-1.573, 2.55, 0.454], [-1.573, 0.584, 0.454], [-7.864, 2.55, 0.454], [-7.864, 0.584, 0.454], [-1.573, 0.012, 2.27], [-1.573, 3.217, 2.27], [-7.864, 0.012, 2.27], [-7.864, 3.217, 2.27], [-4.718, 0.012, 2.27], [-4.718, 3.217, 2.27], [-3.145, 2.55, 3.178], [-3.145, 0.584, 3.178], [-9.436, 2.55, 3.178], [-9.436, 0.584, 3.178], [-6.291, 2.55, 3.178], [-6.291, 0.584, 3.178], [-9.436, 0.012, 4.994], [-9.436, 3.217, 4.994], [-6.291, 0.012, 4.994], [-6.291, 3.217, 4.994], [-3.145, 0.012, 4.994], [-3.145, 3.217, 4.994], [-1.574, 2.552, 5.912], [-1.572, 0.589, 5.892], [-7.864, 2.55, 5.904], [-7.864, 0.589, 5.888], [-4.716, 2.551, 5.91], [-4.719, 0.589, 5.891], [-7.864, 5.114, 7.704], [-1.572, 5.115, 7.71], [-4.719, 5.115, 7.708], [-7.864, 3.218, 7.718], [-4.711, 3.218, 7.732], [-1.575, 3.217, 7.736], [-6.294, 0.596, 8.59], [0.004, 0.595, 8.592], [-3.146, 0.594, 8.587], [-6.292, 2.551, 8.628], [-9.432, 2.55, 8.636], [-3.144, 2.549, 8.66], [-6.293, 5.128, 10.415], [-9.435, 5.128, 10.417], [-3.146, 5.129, 10.408], [-6.298, 3.239, 10.45], [-9.42, 3.238, 10.466], [-3.142, 3.234, 10.511], [-1.577, 0.631, 11.213], [-4.715, 0.631, 11.216], [-7.865, 0.619, 11.256], [-7.854, 2.535, 11.364], [-1.545, 2.548, 11.397], [-4.74, 2.549, 11.388], [-1.653, 0.027, 13.387], [-4.654, 0.018, 13.394], [-7.881, 0.001, 13.445], [-6.11, 2.61, 13.993], [-0.308, 2.613, 14.089], [-3.171, 5.556, 16.161], [-0.753, 3.438, 16.851], [-8.003, 5.89, 16.403], [-5.632, 3.245, 16.742], [-5.611, 5.659, 18.494], [-3.212, 2.765, 18.534], [-0.812, 5.827, 18.811], [-7.905, 3.011, 18.796], [-7.81, 5.524, 20.575], [-5.524, 2.95, 20.791], [-3.309, 5.22, 20.434], [-0.822, 3.216, 21.053]]}}, {"contact_face": "(112)", "contact_strains_percent": [7.0, -3.7], "area_angstrom2": 48.1, "formula": "Al27Ga27In22N54", "electron_barrier_eV": 1.84, "hole_barrier_eV": 2.34, "interface_energy_J_per_m2": 1.45, "rough_electron_barrier_at_the_opposite_face_eV": 1.42, "k_mesh": [4, 4, 1], "largest_force_eV_per_angstrom": 0.076, "relaxation_settled": true, "thickest_mixed_layer_angstrom": 0.0, "contact_atoms": 22, "contact_atoms_over_3.6_angstrom_from_the_semiconductors": 12, "structure_from_the_learned_potential": {"lattice_angstrom": [[3.145, 5.098, 0.0], [-6.291, 5.098, 0.0], [-1.46, -0.077, 37.233]], "species": ["In", "In", "In", "In", "In", "N", "N", "N", "Al", "Al", "Al", "N", "Ga", "Ga", "N", "Ga", "N", "N", "Al", "N", "N", "Al", "Al", "N", "N", "N", "Ga", "Ga", "Ga", "Al", "N", "Al", "N", "Al", "N", "Ga", "N", "Ga", "N", "Ga", "N", "Al", "N", "Al", "N", "Al", "N", "Ga", "N", "Ga", "N", "Ga", "N", "Al", "N", "Al", "N", "Al", "N", "Ga", "N", "Ga", "N", "Ga", "N", "Al", "N", "Al", "N", "Al", "N", "Ga", "N", "Ga", "N", "Ga", "N", "Al", "N", "Al", "N", "Al", "N", "Ga", "N", "Ga", "N", "Ga", "N", "Al", "Al", "Al", "N", "N", "N", "N", "N", "N", "Ga", "Ga", "Ga", "Al", "Al", "Al", "N", "N", "N", "N", "N", "N", "Ga", "Ga", "Ga", "In", "In", "In", "In", "In", "In", "In", "In", "In", "In", "In", "In", "In", "In", "In", "In", "In"], "cartesian_positions_angstrom": [[-4.846, 5.204, -13.998], [-0.875, 5.3, -14.152], [-3.031, 2.816, -13.532], [-0.141, 2.454, -13.46], [-3.058, 7.608, -13.482], [-3.14, 3.231, -11.337], [0.01, 3.181, -11.338], [-3.151, 8.292, -11.346], [-3.13, 10.141, -11.248], [-0.027, 5.03, -11.274], [-3.165, 5.072, -11.229], [1.56, 5.674, -10.479], [-1.574, 2.539, -10.456], [-1.568, 7.648, -10.458], [-4.726, 5.684, -10.407], [-4.716, 7.64, -10.448], [-1.58, 5.691, -10.44], [-1.57, 3.201, -8.642], [1.571, 5.09, -8.603], [-1.575, 8.3, -8.639], [1.574, 3.206, -8.64], [-1.573, 5.092, -8.589], [-4.72, 5.088, -8.575], [-0.008, 0.581, -7.724], [0.003, 5.676, -7.728], [-3.145, 5.675, -7.719], [0.002, 2.547, -7.715], [-3.147, 7.641, -7.713], [0.0, 7.641, -7.718], [-3.144, 5.104, -5.885], [-3.146, 3.21, -5.914], [-0.001, 0.007, -5.886], [-3.145, 8.31, -5.911], [0.001, 5.105, -5.889], [-0.001, 3.212, -5.912], [-1.573, 7.647, -4.994], [-1.573, 5.681, -4.994], [1.573, 2.55, -4.994], [-4.718, 5.681, -4.994], [-1.573, 2.55, -4.994], [1.573, 5.681, -4.994], [-1.573, 5.109, -3.178], [-1.573, 3.217, -3.178], [-4.718, 5.109, -3.178], [-1.573, 8.314, -3.178], [1.573, 5.109, -3.178], [1.573, 3.217, -3.178], [-3.145, 2.55, -2.27], [0.0, 5.681, -2.27], [-3.145, 7.647, -2.27], [-3.145, 5.681, -2.27], [0.0, 2.55, -2.27], [0.0, 0.584, -2.27], [0.0, 5.109, -0.454], [0.0, 3.217, -0.454], [-3.145, 5.109, -0.454], [-3.145, 3.217, -0.454], [0.0, 0.012, -0.454], [-3.145, 8.314, -0.454], [-1.573, 2.55, 0.454], [1.573, 5.681, 0.454], [-1.573, 7.647, 0.454], [-1.573, 5.681, 0.454], [1.573, 2.55, 0.454], [-4.718, 5.681, 0.454], [1.573, 5.109, 2.27], [1.573, 3.217, 2.27], [-1.573, 5.109, 2.27], [-1.573, 3.217, 2.27], [-4.718, 5.109, 2.27], [-1.573, 8.314, 2.27], [0.0, 2.55, 3.178], [0.0, 0.584, 3.178], [-3.145, 2.55, 3.178], [0.0, 5.681, 3.178], [-3.145, 7.647, 3.178], [-3.145, 5.681, 3.178], [0.0, 0.012, 4.994], [-3.145, 8.314, 4.994], [0.0, 5.109, 4.994], [0.0, 3.217, 4.994], [-3.145, 5.109, 4.994], [-3.145, 3.217, 4.994], [1.574, 2.551, 5.897], [-4.717, 5.685, 5.904], [-1.572, 2.55, 5.89], [1.571, 5.686, 5.901], [-1.575, 7.649, 5.894], [-1.573, 5.687, 5.901], [1.575, 5.108, 7.701], [-1.572, 5.112, 7.701], [-4.718, 5.112, 7.705], [-1.566, 3.217, 7.725], [1.571, 3.214, 7.739], [-1.577, 8.316, 7.729], [-3.143, 5.688, 8.605], [0.001, 5.679, 8.604], [-0.002, 0.584, 8.607], [-0.001, 2.543, 8.622], [0.001, 7.637, 8.594], [-3.145, 7.644, 8.627], [-3.138, 5.115, 10.408], [0.011, 5.121, 10.413], [-3.139, 10.21, 10.406], [0.0, 3.232, 10.482], [-3.148, 3.226, 10.429], [-3.156, 8.315, 10.513], [-1.569, 5.708, 11.259], [-4.708, 5.692, 11.247], [1.588, 5.734, 11.237], [-1.591, 2.553, 11.321], [-4.736, 7.61, 11.374], [-1.55, 7.627, 11.339], [-1.454, 5.04, 13.396], [-4.877, 4.942, 13.354], [1.663, 5.303, 13.422], [0.79, 2.674, 14.19], [-0.064, 7.749, 13.964], [-4.728, 8.69, 16.956], [-1.136, 1.631, 16.34], [-3.05, 6.288, 15.676], [-5.287, 5.296, 17.905], [-0.983, 5.063, 17.554], [-0.662, 8.146, 16.798], [2.433, 5.606, 20.417], [-2.132, 2.801, 19.338], [-4.057, 7.574, 19.656], [0.126, 3.727, 21.512], [-1.497, 6.165, 20.33], [-1.11, 9.378, 20.855]]}, "structure_relaxed_in_r2scan": {"lattice_angstrom": [[3.145, 5.098, 0.0], [-6.291, 5.098, 0.0], [-1.704, -0.172, 36.938]], "species": ["In", "In", "In", "In", "In", "N", "N", "N", "Al", "Al", "Al", "N", "Ga", "Ga", "N", "Ga", "N", "N", "Al", "N", "N", "Al", "Al", "N", "N", "N", "Ga", "Ga", "Ga", "Al", "N", "Al", "N", "Al", "N", "Ga", "N", "Ga", "N", "Ga", "N", "Al", "N", "Al", "N", "Al", "N", "Ga", "N", "Ga", "N", "Ga", "N", "Al", "N", "Al", "N", "Al", "N", "Ga", "N", "Ga", "N", "Ga", "N", "Al", "N", "Al", "N", "Al", "N", "Ga", "N", "Ga", "N", "Ga", "N", "Al", "N", "Al", "N", "Al", "N", "Ga", "N", "Ga", "N", "Ga", "N", "Al", "Al", "Al", "N", "N", "N", "N", "N", "N", "Ga", "Ga", "Ga", "Al", "Al", "Al", "N", "N", "N", "N", "N", "N", "Ga", "Ga", "Ga", "In", "In", "In", "In", "In", "In", "In", "In", "In", "In", "In", "In", "In", "In", "In", "In", "In"], "cartesian_positions_angstrom": [[-5.222, 5.166, -14.061], [-0.482, 5.401, -14.123], [-3.17, 3.061, -13.597], [-0.218, 2.558, -13.471], [-3.025, 7.257, -13.396], [-3.136, 3.282, -11.344], [-0.001, 3.194, -11.322], [-3.15, 8.294, -11.346], [-3.127, 10.149, -11.303], [-0.015, 5.05, -11.316], [-3.156, 5.124, -11.23], [1.569, 5.679, -10.479], [-1.583, 2.552, -10.47], [-1.559, 7.675, -10.468], [-4.736, 5.691, -10.396], [-4.723, 7.651, -10.454], [-1.558, 5.71, -10.425], [-1.577, 3.206, -8.633], [1.572, 5.102, -8.626], [-1.57, 8.308, -8.624], [1.574, 3.213, -8.623], [-1.569, 5.102, -8.605], [-4.724, 5.1, -8.587], [-0.01, 0.586, -7.714], [0.005, 5.68, -7.719], [-3.143, 5.68, -7.71], [-0.001, 2.551, -7.722], [-3.144, 7.646, -7.72], [0.0, 7.645, -7.718], [-3.144, 5.105, -5.893], [-3.145, 3.21, -5.903], [-0.003, 0.008, -5.895], [-3.145, 8.309, -5.904], [0.002, 5.105, -5.897], [-0.001, 3.211, -5.905], [-1.573, 7.647, -4.994], [-1.573, 5.681, -4.994], [1.573, 2.55, -4.994], [-4.718, 5.681, -4.994], [-1.573, 2.55, -4.994], [1.573, 5.681, -4.994], [-1.573, 5.109, -3.178], [-1.573, 3.217, -3.178], [-4.718, 5.109, -3.178], [-1.573, 8.314, -3.178], [1.573, 5.109, -3.178], [1.573, 3.217, -3.178], [-3.145, 2.55, -2.27], [0.0, 5.681, -2.27], [-3.145, 7.647, -2.27], [-3.145, 5.681, -2.27], [0.0, 2.55, -2.27], [0.0, 0.584, -2.27], [0.0, 5.109, -0.454], [0.0, 3.217, -0.454], [-3.145, 5.109, -0.454], [-3.145, 3.217, -0.454], [0.0, 0.012, -0.454], [-3.145, 8.314, -0.454], [-1.573, 2.55, 0.454], [1.573, 5.681, 0.454], [-1.573, 7.647, 0.454], [-1.573, 5.681, 0.454], [1.573, 2.55, 0.454], [-4.718, 5.681, 0.454], [1.573, 5.109, 2.27], [1.573, 3.217, 2.27], [-1.573, 5.109, 2.27], [-1.573, 3.217, 2.27], [-4.718, 5.109, 2.27], [-1.573, 8.314, 2.27], [0.0, 2.55, 3.178], [0.0, 0.584, 3.178], [-3.145, 2.55, 3.178], [0.0, 5.681, 3.178], [-3.145, 7.647, 3.178], [-3.145, 5.681, 3.178], [0.0, 0.012, 4.994], [-3.145, 8.314, 4.994], [0.0, 5.109, 4.994], [0.0, 3.217, 4.994], [-3.145, 5.109, 4.994], [-3.145, 3.217, 4.994], [1.575, 2.549, 5.907], [-4.719, 5.685, 5.894], [-1.572, 2.549, 5.903], [1.573, 5.684, 5.892], [-1.576, 7.647, 5.905], [-1.573, 5.685, 5.892], [1.572, 5.105, 7.704], [-1.574, 5.107, 7.706], [-4.721, 5.108, 7.708], [-1.569, 3.21, 7.726], [1.578, 3.209, 7.732], [-1.583, 8.31, 7.728], [-3.146, 5.684, 8.594], [0.001, 5.681, 8.592], [-0.006, 0.578, 8.601], [0.005, 2.54, 8.636], [-0.006, 7.636, 8.616], [-3.147, 7.639, 8.657], [-3.155, 5.104, 10.407], [0.007, 5.128, 10.414], [-3.155, 10.2, 10.42], [0.027, 3.235, 10.461], [-3.169, 3.216, 10.434], [-3.153, 8.302, 10.516], [-1.579, 5.675, 11.248], [-4.725, 5.676, 11.233], [1.576, 5.759, 11.247], [-1.58, 2.584, 11.316], [-4.728, 7.601, 11.418], [-1.56, 7.597, 11.398], [-1.473, 4.624, 13.294], [-4.947, 4.986, 13.351], [1.537, 5.491, 13.476], [1.122, 2.739, 14.177], [-0.576, 7.56, 14.101], [-4.248, 9.012, 16.732], [-1.187, 2.102, 16.065], [-2.943, 6.016, 15.488], [-5.158, 5.719, 17.557], [-0.73, 4.966, 17.483], [-0.987, 8.076, 17.009], [2.192, 5.565, 19.956], [-2.092, 3.148, 19.396], [-3.867, 7.54, 19.5], [0.162, 3.544, 21.43], [-1.124, 6.396, 20.29], [-1.229, 9.742, 20.848]]}}], "notes_on_the_results": {"notes": ["in cells 2 and 4 the thin contact has sheared, changed its structure or lost its order, as most atoms in its middle have left its crystal's sites, and the interface energy includes what that gained", "the learned potential has this contact's own cell up to 4% from r²SCAN's, so its choice of cells, and the strain energy that the interface energy rests on, are less sure"]}, "run_times": ["structure search with the learned potential PET-MAD, 6 runs (88 to 184 atoms): 255 to 666 s each on 16 vCPUs (AMD EPYC, Intel Xeon).", "r²SCAN relaxation in our DFT code, 4 runs (88 to 130 atoms): 125 to 243 s each on 16 vCPUs (AMD EPYC, Intel Xeon).", "r²SCAN single point in our DFT code (88 atoms): 181 s on 16 vCPUs (AMD EPYC).", "r²SCAN single point in our DFT code, 3 runs (130 atoms): 70 to 110 s each on 16 vCPUs (AMD EPYC, Intel Xeon)."]}